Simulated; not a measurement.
{"formula": "Rb3Pu2O7", "space_group": "I4/mmm", "property": "band gap", "method": {"name": "HSE06, without phonons or spin–orbit coupling", "program": "dft", "known_error": "In our tests HSE06 left no gap in two magnets that are measured to have one of about 1 eV or more."}, "notes": ["The calculation keeps the crystal's symmetry, so it could miss a gap that needs orbitals or charges to order, or atoms to pair.", "The remaining notes are on the crystal's structure and ground state.", "A partly filled 5f shell has several states in r²SCAN, and a calculation can end in one that is up to 0.1 eV per atom above the lowest, with another gap and another ranking of the magnetic orders.", "r²SCAN can give a metal moments that are too large, or that the real one lacks, and can choose the wrong order."], "caution": "The crystal's structure or ground state is in some doubt; see the notes after the results.", "values": {"band_gap_eV": 0.0}, "structure": {"cell": {"a": 4.313, "c": 22.429}, "sites": [["Rb", "2a", 0, 0, 0], ["Rb", "4e", 0, 0, 0.1894], ["Pu", "4e", 0, 0, 0.4055], ["O", "2b", 0, 0, 0.5], ["O", "4e", 0, 0, 0.3195], ["O", "8g", 0, 0.5, 0.0941]], "relaxed_in": "r²SCAN", "starting_structure": "a calculated one from the Alexandria database"}, "ground_state": {"method": "r²SCAN", "program": "dft", "energy_above_hull_meV_per_atom": 56, "band_gap_eV": 0.0, "band_gap_with_spin_orbit_eV": 0.0, "magnetic_order": "antiferromagnetic"}, "notes_on_the_results": {"notes": ["The remaining notes are on the crystal's structure and ground state.", "The ground state's moments on plutonium are the spins alone, without the orbital moments that spin–orbit coupling brings. The real moments on plutonium, and their order, may be quite different, or they may vanish.", "A distortion to a lower symmetry strains the crystal by up to 0.2% and shifts atoms by up to 0.02 Å, which is averaged out in the structure that is given.", "r²SCAN puts the filled 5f levels of plutonium too high and the empty ones too low, which can close a gap. Such salts are usually insulators, so the real crystal may well have a gap."]}, "run_times": {"this_property": ["HSE06 single point with band energies, 3 runs (12 atoms, 100 k-points, bands at 8 k-points, spin-polarised): 15 to 48 min each on 16 vCPUs (Intel Xeon), summing to 79 min.", "PBEsol+U single point, 3 runs (12 atoms, 20 k-points, spin-polarised): 25 to 50 s each on 4 vCPUs (Intel Xeon), summing to 2.0 min.", "PBEsol+U search for the lowest filling of the orbitals (12 atoms, 20 k-points, spin-polarised, light settings): 6.8 min on 4 vCPUs (Intel Xeon).", "HSE06 single point (12 atoms, 100 k-points, spin-polarised): 8.3 min on 16 vCPUs (Intel Xeon).", "HSE06 single point with band energies, with its SCF unconverged (12 atoms, 100 k-points, bands at 8 k-points, spin-polarised): 2.5 min on 16 vCPUs (Intel Xeon).", "Together these used 25 vCPU-hours."]}}